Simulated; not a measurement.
{"formula": "La3Si2", "space_group": "P4/mbm", "property": "relaxed structure and ground state", "method": {"name": "r²SCAN", "program": "ABINIT 10.8.3", "in_general": "The crystal is relaxed with density functional theory in ABINIT, a plane-wave PAW code, using r²SCAN, a meta-GGA functional, with spin. DFT starts from a learned potential's guess (PET-MAD or PET-OMat) where that lies near the starting structure, and from the starting structure too where the guess goes far. A few collinear magnetic orders are tried wherever a moment survives, and the relaxation keeps the starting symmetry unless such an order lowers it. All this is at 0 K, for perfectly ordered crystals, without zero-point energy, spin–orbit coupling, a Hubbard U or long-range dispersion forces. ABINIT's PAW files are the JTH set, which was made with PBE."}, "structure": {"cell": {"a": 7.961, "c": 4.468}, "sites": [["La", "2a", 0, 0, 0], ["La", "4h", 0.1762, 0.6762, 0.5], ["Si", "4g", 0.3917, 0.8917, 0]], "relaxed_in": "r²SCAN", "starting_structure": "a calculated one from the Materials Project", "before_relaxation": {"space_group": "P4/mbm", "cell": {"a": 7.956, "c": 4.459}, "sites": [["La", "2a", 0, 0, 0], ["La", "4h", 0.1759, 0.6759, 0.5], ["Si", "4g", 0.391, 0.891, 0]]}}, "values": {"volume_Å3_per_atom": 28.32, "density_g_per_cm3": 5.55, "formation_energy_eV_per_atom": -0.696, "band_gap_eV": 0.0, "magnetic_order": "ferromagnetic", "net_spin_moment_μB_per_formula_unit": 0.67, "largest_atomic_spin_moment_μB": 0.11}, "notes_on_the_results": {"notes": ["Relaxed La₃Si₂: space group P4/mbm, 10 atoms in the primitive cell, 28.32 Å³ per atom, 5.55 g/cm³", "Neighbours: La1 has 4 Si at 3.24 Å and 8 La at 3.69 Å. La2 has 6 Si (4 at 3.23 and 2 at 3.30 Å) and 5 La (4 at 3.69 and 1 at 3.97 Å). Si has 1 Si at 2.44 Å and 8 La (4 at 3.23, 2 at 3.24 and 2 at 3.30 Å).", "Formation energy: −0.696 eV per atom, from double hcp La (space group P6_3/mmc) and Si (space group Fd-3m).", "Magnetism: undecided, since a rougher run with opposed spins, which are slight within the atomic spheres, ended near or below parallel spins and wasn't followed up. The results here are for the lowest of the other states, which is ferromagnetic, with a net moment of 0.67 μB per formula unit (μ₀M = 0.055 T). The moments within atomic spheres, whose radii are about 0.4 of each atom's shortest bond and so grow with it, are La1 0.11, La2 0.08 μB. DFT often gives a metal weak moments that the real one lacks, so these may not be real.", "No state is clearly lower than this one, of those found from eight collinear starts. On the structure relaxed from parallel spins, rougher runs with fewer k-points give the states these energies in meV per La: parallel, −3.8; no moments, 0. With each relaxed and with the full k-points, the best other state lies 4.2 meV per La higher. One rougher run, whose opposed spins are slight within the atomic spheres, ended 2.7 meV per La above parallel spins, and isn't counted among the other states. So their lead may be smaller, and none is counted.", "Band gap (r²SCAN): none, so it is a metal. The density of states at the Fermi level, averaged over about 0.1 eV, is 0.81 per eV per atom. Its spin polarisation is 29%, in favour of the majority spin."]}, "run_times": {"this_calculation": ["ABINIT, r²SCAN single point, 12 runs: from 2.2 min (10 atoms, 80 k-points, light settings) to 42 min (10 atoms, 80 k-points, spin-polarised, light settings) on 16 vCPUs, summing to 2.7 h.", "The learned potential PET-OMat, finite-difference Hessian to precondition DFT's relaxation, 2 runs (10 atoms): 9 to 10 s each on 4 vCPUs (AMD EPYC).", "ABINIT, r²SCAN relaxation, 2 runs (10 atoms, 72 k-points): 7.7 min (4 steps) and 21 min (spin-polarised, 3 steps) on 16 vCPUs (Intel Xeon).", "ABINIT, r²SCAN single point with band energies (10 atoms, 160 k-points, bands at 54 k-points, spin-polarised): 25 min on 16 vCPUs (Intel Xeon).", "Together these used 57 vCPU-hours."]}}